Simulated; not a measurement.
{"formula": "SrCaO2", "space_group": "I4_1/amd", "property": "band gap under pressure", "method": {"name": "r²SCAN, from cells of slightly less and more volume with the shape and atoms relaxed, at 0 K", "program": "dft", "known_error": "In our tests of r²SCAN on nine mostly stiff crystals without moments, the gap's dE/d ln V was on average 1.0 eV from the measured one and its dE/dP 7 meV per GPa, though a soft crystal's error per GPa can be many times that."}, "notes": ["The remaining notes are on the crystal's structure and ground state.", "The gap in r²SCAN is typically 20 to 30% too narrow, by our tests."], "caution": "Some of these results are doubtful; see the notes after them.", "values": {"gap_slope_with_pressure_meV_per_GPa": -4.2, "gap_slope_with_log_volume_eV": 0.43, "least_direct_gap_slope_with_log_volume_eV": 0.43, "hydrostatic_bulk_modulus_GPa": 104}, "structure": {"origin_choice": 2, "cell": {"a": 5, "c": 9.926}, "sites": [["Sr", "4a", 0, 0.75, 0.125], ["Ca", "4b", 0, 0.25, 0.375], ["O", "8e", 0, 0.25, 0.1351]], "relaxed_in": "r²SCAN", "starting_structure": "a calculated one from the Alexandria database"}, "ground_state": {"method": "r²SCAN", "program": "dft", "energy_above_hull_meV_per_atom": 35, "band_gap_eV": 3.96, "magnetic_order": "none"}, "notes_on_the_results": {"notes": ["With 2% less and more volume (steps of 0.02 in ln V), and the shape and atoms relaxed, the pressure changes by +2.16 and −1.98 GPa, which is a bulk modulus of 104 GPa. Each 1% of volume changes a by 0.34% and c by 0.31%.", "The r²SCAN gap changes by −12 meV when squeezed and by +5 meV when stretched, so dE/d ln V is 0.43 eV and dE/dP is −4.2 meV per GPa. The two sides differ, so that slope is rough.", "The gap stays direct, so the least direct gap has nearly the same slope.", "A slope of under 1 eV in the volume is within the method's error, so even its sign is unsure.", "The remaining notes are on the crystal's structure and ground state.", "Another structure of this formula, one from Alexandria in space group R-3m, lies 6 meV per atom below the crystal."]}, "run_times": {"this_property": ["r²SCAN relaxation in a fixed cell, 5 runs (8 atoms, 400 k-points): from 7 s (2 steps) to 12 s (3 steps) on 4 vCPUs (AMD EPYC), summing to 48 s.", "r²SCAN single point with band energies, 3 runs (8 atoms, 75 k-points): from 5 s (bands at 21 k-points) to 7 s (bands at 40 k-points) on 4 vCPUs (AMD EPYC), summing to 18 s.", "Together these used 4.4 vCPU-minutes."]}}